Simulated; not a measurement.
{"formula": "Li3Pb2Cl7", "space_group": "Cmc2_1", "property": "relaxed structure and formation energy", "method": {"name": "r²SCAN+rVV10", "program": "dft"}, "notes": ["The values with spin–orbit coupling rest on a further run, with no atom moved. All the others leave it out. In our tests on four compounds of Pb, formation energies lay 0.12 eV per atom below measured enthalpies on average without the coupling, and 0.03 below with it.", "The hull is built from a list of measured and predicted phases of these elements, in the same method. Most of those were relaxed by a learned potential and then loosely by DFT, which in a few left the potential's cell as it was.", "Without spin–orbit coupling, which lowers free atoms of Tl, Pb, Bi and Po, the cohesive energy is too high.", "A label such as Li1 counts that element's sites, in the structure's order.", "The formation energy is relative to bcc Li, fcc Pb and Cl₂ molecules.", "Our list of phases has no other structure of this formula, so none was compared.", "Without spin–orbit coupling, the gap in r²SCAN+rVV10 of a halide of Tl or Pb is typically about 10% too narrow.", "With spin–orbit coupling a gap in r²SCAN+rVV10 is usually too narrow, so it needn't be nearer the real one than the gap without."], "caution": "Some of these results are doubtful; see the notes after them.", "structure": {"cell": {"a": 24.226, "b": 6.877, "c": 6.936}, "sites": [["Li", "4a", 0, 0.2332, 0], ["Li", "8b", 0.2126, 0.3124, 0.0057], ["Pb", "8b", 0.1003, 0.2149, 0.4603], ["Cl", "4a", 0, 0.0482, 0.715], ["Cl", "8b", 0.0769, 0.4044, 0.0984], ["Cl", "8b", 0.1574, 0.1105, 0.7942], ["Cl", "8b", 0.2056, 0.3661, 0.3675]], "relaxed_in": "r²SCAN+rVV10", "before_relaxation": {"source": "a calculated one from the Alexandria database", "space_group": "Cmc2_1", "cell": {"a": 25.458, "b": 7.029, "c": 6.927}, "sites": [["Li", "4a", 0, 0.2203, 0], ["Li", "8b", 0.2156, 0.3101, 0.0134], ["Pb", "8b", 0.105, 0.2352, 0.4923], ["Cl", "4a", 0, 0.0889, 0.6707], ["Cl", "8b", 0.0718, 0.3983, 0.1289], ["Cl", "8b", 0.154, 0.1134, 0.8389], ["Cl", "8b", 0.2084, 0.3705, 0.3758]]}}, "values": {"formation_energy_eV_per_atom": -1.726, "energy_above_hull_meV_per_atom": 69, "cohesive_energy_eV_per_atom": 3.41, "band_gap_eV": 3.97, "gap_is_direct": false, "least_direct_gap_eV": 4.05, "density_g_per_cm3": 3.93, "volume_Å3_per_atom": 24.07, "magnetic_order": "none", "formation_energy_with_spin_orbit_eV_per_atom": -1.674, "band_gap_with_spin_orbit_eV": 3.31, "least_direct_gap_with_spin_orbit_eV": 3.36, "dimensions_of_bonding": 3, "is_polar": true, "nearest_neighbours_Å": {"Li–Cl": 2.31, "Pb–Cl": 2.79}, "neighbours": {"Li1": "4 Cl (2 at 2.31, 1 at 2.35 and 1 at 2.44 Å) [LiCl₄, with angles of 95, 103, 108 and 122°]", "Li2": "4 Cl (2 at 2.42, 1 at 2.52 and 1 at 2.54 Å) [LiCl₄, with angles of 86 to 130°]", "Pb": "6 Cl at 2.79 to 3.21 Å [1 more Cl at 3.47 Å]", "Cl1": "2 Li at 2.35 and 2.44 Å (160° apart) and 2 Pb at 3.21 Å", "Cl2 and Cl3": "1 Li at 2.31 to 2.42 Å and 2 Pb at 2.79 to 2.88 Å", "Cl4": "3 Li (1 at 2.42, 1 at 2.52 and 1 at 2.54 Å) and 1 Pb at 2.83 Å"}, "shortest_distances_of_other_pairs_Å": {"Li–Li": 3.89, "Li–Pb": 3.93}, "lowest_mixture_of_other_formulas": [{"formula": "LiCl", "space_group": "Fm-3m", "share_of_atoms": 0.5, "formation_energy_eV_per_atom": -2.126, "structure_is_from": "the Materials Project"}, {"formula": "PbCl2", "space_group": "Pnma", "share_of_atoms": 0.5, "formation_energy_eV_per_atom": -1.464, "structure_is_from": "the Materials Project"}], "energy_above_that_mixture_meV_per_atom": 69}, "notes_on_the_results": {"notes": ["DFT reaches this structure both by itself and after a learned potential has taken the relaxation's first steps. No distortion of lower symmetry was looked for, except any that an order of spins or orbitals brings, so the crystal may be unstable against one.", "The crystal's relaxation moved far from the starting structure.", "Through its 4 Cl, Li1 shares corners with 2 Li (Li–Cl–Li 160°) and 8 Pb. Through its 4 Cl, Li2 shares corners with 6 Li (Li–Cl–Li 104 to 121°) and 5 Pb. Through its 6 Cl, Pb shares corners with 9 Li and 5 Pb (Pb–Cl–Pb 98 to 132°).", "No moments survive from a start with parallel spins.", "The band gap is indirect, from Γ to a point near k = (0, 0.53, 0). The least direct gap lies at a point near k = (0, 0.47, 0). Here k is in the reciprocal axes of the conventional cell."], "on_the_method": {"known_error": "On compounds with a large volume per atom in our tests, it missed measured formation enthalpies by 0.06 eV per atom and volumes by 1.7% on average. Its competing phases and elements may have used any of our builds. Put on one zero, their energies agreed within 0.13 meV per atom in nine of ten, but about one magnetic run in fifty ended in another state."}}, "run_times": {"relaxation_and_ground_state": ["The learned potential PET-MAD, first guess at the structure, which DFT may not use (24 atoms): 12 s on 4 vCPUs (Intel Xeon).", "r²SCAN+rVV10 single point, 3 runs (24 atoms): from 13 s (24 k-points, spin-polarised) to 22 s (20 k-points, spin-polarised) on 16 vCPUs (Intel Xeon), summing to 53 s.", "r²SCAN+rVV10 single point (24 atoms, 15 k-points): 16 s on 4 vCPUs (Intel Xeon).", "r²SCAN+rVV10 relaxation, 3 runs (24 atoms): from 15 s (20 k-points, 7 steps) to 34 s (24 k-points, 8 steps) on 16 vCPUs (Intel Xeon), summing to 64 s.", "r²SCAN+rVV10 single point with band energies, 3 runs (24 atoms, 20 k-points): from 12 s (bands at 42 k-points) to 30 s (bands at 32 k-points) on 16 vCPUs, summing to 55 s.", "r²SCAN+rVV10+SOC single point with band energies, 2 runs (24 atoms, 15 k-points): 18 s (bands at 12 k-points) and 43 s (with a search for the band edges over many further k-points) on 16 vCPUs.", "Together these used 64 vCPU-minutes."]}}